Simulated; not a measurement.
{"material": "amorphous Sb₅₃Ge₁₄Se₃₃", "family": "selector and phase-change alloys", "design": {"base": "Sb", "second": "Se", "second_percent": 33, "third": "Ge", "third_percent": 14, "fourth": null, "fourth_percent": 0}, "nominal_atomic_percent": {"Ge": 14.0, "Sb": 53.0, "Se": 33.0}, "method": "One cell of this glass, which learned potentials quenched from the melt and DFT then relaxed. One cell's values scatter about the glass's. The melts were cooled under a load, which was chosen to bring six trial glasses near their measured densities. So fast a quench leaves more disorder than a real glass has, and the composition may really crystallise or unmix. The cells were relaxed in r²SCAN+rVV10 at one k-point, without spin, first by VASP and then more tightly by our DFT code, which moved this cell's atoms by up to 0.05 Å. The density, the neighbours, the spectrum and HSE06's levels are our DFT code's, of the cells as it left them. The moduli, the formation energy and any dielectric constant are VASP's, of the cells as VASP had left them. A cell counts as relaxed if no force is over 0.15 eV/Å. A learned potential proposes how the ions follow a strain or a field, and directions in which it slides are pinned. That can leave one cell's modulus a fifth too high. The moduli are Voigt's averages, an upper bound. Neighbours are counted within 0.4 Å of the sum of their covalent radii but not across four-membered rings, and their means are over the atoms. The mean bond length averages each kind of bond's median. The formation energy is from the elements' crystals and molecules, whose runs had their own cutoff and k-meshes, with no correction. The electrons' responses are plain r²SCAN's. The spectrum is our DFT code's, of independent electrons on a 2×2×2 mesh, with the empty bands raised by HSE06's shift. Tauc's line is fitted where α is 100,000 to 400,000 per cm. The index is at 1550 nm, from that spectrum alone. The index leaves out the defects' absorption, below the Tauc gap or under 0.25 eV in r²SCAN. A nearly gapless cell's index can be a fifth from the others'. In plain r²SCAN this cell's gap is 0.34 eV at Γ, but 0.12 eV on the spectrum's mesh, so a gap at Γ overstates its band gap.", "check_against_measurements": {"summary": "Against measurements on chalcogenide films and glasses, this method's mean error, and its root-mean-square error in a change, were: density 3% low and 4% (32 cases, and 1 with no value); Young's modulus 14% low and 20% (32 cases); index 7% high and 11% (18 cases); dielectric constant κ 4% high and 24% (8 cases, and 2 with no value); Tauc gap 22% low and 29% (27 cases). Over amorphous materials of all sorts, they were 1% high and 2% for 50 bond lengths, and 1% high and 13% for 53 coordination numbers. Between like materials the Tauc gap did no better than predicting no change. There were too few cases to judge dielectric constant κ. No formation energy or thermal conductivity was compared. The check didn't have our DFT code's relaxation, spectra and levels, so the errors with those are untested.", "properties": {"density": {"bar": "met", "least_change_taken_as_resolved": "10%"}, "Young's modulus": {"bar": "missed, with an error in a change of 20%, against a bar of 13% and 44% for predicting no change", "least_change_taken_as_resolved": "22%"}, "refractive index": {"bar": "missed, with an error in a change of 11%, against a bar of 3.5% and 22% for predicting no change", "least_change_taken_as_resolved": "13%"}, "mean bond length": {"bar": "missed, with an error in a change of 2.7% among films, against a bar of 2% and 22% for predicting no change", "least_change_taken_as_resolved": "4%"}, "mean coordination number": {"bar": "missed, with an error in a change of 13% (15% among films), against a bar of 10% and 69% for predicting no change", "least_change_taken_as_resolved": "17%"}}, "failed": {"Tauc gap, between like materials": "an error in a change of 29%, against a bar of 9% and 24% for predicting no change"}}, "atoms_in_the_cell": {"Ge": 14, "Sb": 52, "Se": 32}, "density_g_per_cm3": 5.592, "youngs_modulus_gpa": null, "mean_coordination": 3.0, "mean_bond_length_angstrom": 2.701, "formation_energy_ev_per_atom": -0.02, "refractive_index": 4.886, "tauc_gap_ev": 0.437, "bulk_modulus_gpa": null, "shear_modulus_gpa": null, "hse06_gap_between_levels_at_gamma_ev": 0.475, "failures": ["It gave no response to a field. As VASP had left it, its gap in r²SCAN is under 0.25 eV, which is too narrow for a finite field."], "structure_from_the_learned_potential": {"cubic_cell_side_angstrom": 14.246, "positions_angstrom": {"Ge": [[10.942, 13.823, 12.434], [11.004, 0.992, 3.59], [10.581, 1.945, 1.313], [4.479, 1.654, 3.756], [4.036, 2.116, 11.736], [11.556, 12.811, 9.111], [11.935, 10.197, 6.255], [10.857, 2.989, 10.319], [4.196, 4.589, 11.731], [2.738, 7.995, 4.294], [0.699, 4.201, 13.531], [4.618, 2.83, 5.926], [8.152, 8.651, 12.73], [11.314, 9.348, 3.936]], "Sb": [[4.408, 13.071, 9.155], [9.349, 7.529, 4.551], [12.478, 11.589, 12.756], [9.379, 4.964, 11.303], [6.899, 3.598, 8.981], [6.148, 6.368, 3.386], [12.638, 1.518, 11.749], [4.755, 3.17, 1.555], [9.824, 6.75, 7.312], [0.254, 14.079, 0.972], [1.315, 10.081, 3.303], [10.653, 5.155, 3.655], [5.175, 5.454, 5.936], [5.956, 9.56, 1.948], [0.54, 13.334, 12.411], [11.769, 5.064, 13.046], [0.342, 2.816, 9.565], [12.714, 6.544, 10.701], [8.255, 11.253, 13.069], [13.846, 13.465, 6.228], [2.521, 11.129, 11.858], [1.082, 5.613, 10.009], [3.417, 6.16, 2.409], [9.257, 4.351, 1.213], [4.045, 11.277, 5.667], [3.8, 12.061, 2.934], [8.284, 7.954, 1.059], [1.671, 8.103, 8.523], [4.278, 4.916, 9.095], [6.665, 12.411, 6.16], [6.105, 0.792, 0.495], [9.956, 9.816, 9.544], [12.98, 2.262, 0.283], [4.535, 7.806, 8.645], [10.029, 10.25, 0.988], [3.432, 0.367, 13.635], [2.07, 2.8, 6.786], [13.631, 4.016, 3.454], [2.259, 0.205, 3.676], [13.303, 6.101, 5.496], [11.59, 12.629, 3.78], [8.871, 12.207, 2.786], [6.114, 13.923, 3.139], [5.964, 5.484, 13.463], [12.742, 7.475, 0.143], [10.007, 3.386, 5.889], [1.878, 6.341, 6.243], [2.369, 14.143, 6.54], [3.93, 8.144, 0.403], [9.292, 13.58, 10.331], [6.795, 7.047, 11.164], [7.742, 3.252, 12.964]], "Se": [[4.716, 8.63, 11.094], [12.242, 4.186, 8.777], [6.338, 1.702, 11.099], [8.086, 8.42, 8.246], [1.856, 3.413, 4.202], [8.104, 10.656, 4.782], [6.094, 11.488, 0.202], [0.35, 5.853, 1.144], [2.763, 1.434, 9.852], [2.336, 5.98, 12.309], [12.793, 12.14, 1.523], [10.368, 8.523, 11.816], [14.219, 10.887, 6.565], [13.322, 0.11, 8.636], [1.714, 9.523, 0.821], [2.149, 2.524, 0.661], [12.7, 11.002, 10.176], [12.502, 2.153, 5.152], [13.384, 8.013, 3.715], [9.563, 0.08, 0.144], [4.673, 12.646, 11.795], [4.829, 8.8, 5.178], [8.931, 1.289, 4.756], [7.672, 4.919, 6.651], [10.545, 12.02, 7.064], [13.997, 8.324, 12.306], [6.431, 11.378, 8.576], [9.57, 1.533, 8.921], [6.111, 1.662, 7.374], [7.147, 3.951, 2.845], [2.377, 11.401, 9.254], [11.84, 8.513, 8.079]]}}, "structure_relaxed_by_dft": {"cubic_cell_side_angstrom": 14.313, "positions_angstrom": {"Ge": [[10.938, 13.848, 12.507], [11.058, 1.035, 3.512], [10.72, 1.977, 1.231], [4.425, 1.768, 3.757], [4.051, 2.003, 11.745], [11.556, 12.912, 9.096], [11.959, 10.241, 6.278], [10.891, 2.988, 10.384], [4.268, 4.49, 11.792], [2.84, 8.123, 4.385], [0.753, 4.115, 13.487], [4.567, 2.897, 5.951], [8.173, 8.64, 12.678], [11.347, 9.422, 3.951]], "Sb": [[4.492, 13.159, 9.301], [9.474, 7.53, 4.648], [12.487, 11.561, 12.714], [9.54, 4.978, 11.499], [6.867, 3.282, 9.153], [6.227, 6.36, 3.451], [12.655, 1.463, 11.8], [4.903, 3.304, 1.603], [9.81, 6.742, 7.415], [0.297, 13.908, 0.91], [1.329, 10.132, 3.345], [10.638, 5.054, 3.845], [5.368, 5.467, 6.019], [6.084, 9.52, 1.943], [0.499, 13.245, 12.41], [12.024, 5.061, 13.02], [0.322, 2.825, 9.959], [12.873, 6.619, 10.666], [8.064, 11.279, 13.001], [13.852, 13.522, 6.197], [2.516, 11.129, 11.894], [1.175, 5.62, 9.988], [3.427, 6.219, 2.541], [9.541, 4.458, 1.047], [4.087, 11.495, 5.798], [3.609, 12.297, 3.095], [8.384, 8.035, 0.975], [1.737, 8.167, 8.592], [4.354, 4.853, 9.163], [6.8, 12.522, 6.228], [6.109, 0.874, 0.544], [9.985, 9.915, 9.533], [13.18, 2.102, 0.254], [4.597, 7.796, 8.675], [9.962, 10.442, 0.788], [3.433, 0.481, 13.829], [1.988, 2.918, 6.833], [13.606, 4.248, 3.479], [2.097, 0.444, 3.737], [13.437, 6.295, 5.546], [11.564, 12.727, 3.692], [8.862, 12.328, 2.707], [5.986, 13.997, 3.185], [6.008, 5.53, 13.515], [12.9, 7.484, 0.072], [10.145, 3.254, 6.08], [1.927, 6.461, 6.294], [2.247, 0.038, 6.581], [3.964, 8.126, 0.483], [9.277, 13.564, 10.414], [6.813, 6.961, 11.134], [7.891, 3.381, 13.21]], "Se": [[4.825, 8.619, 11.121], [12.251, 4.279, 8.887], [6.18, 1.278, 10.927], [8.097, 8.47, 8.299], [1.788, 3.478, 4.276], [8.124, 10.769, 4.74], [6.035, 11.529, 0.266], [0.405, 5.851, 1.068], [2.534, 1.35, 10.016], [2.362, 5.902, 12.33], [12.847, 12.08, 1.509], [10.431, 8.59, 11.797], [14.252, 10.958, 6.597], [13.229, 0.199, 8.552], [1.797, 9.585, 0.867], [2.294, 2.657, 0.708], [12.731, 11.079, 10.133], [12.578, 2.185, 5.074], [13.482, 8.14, 3.653], [9.607, 0.092, 0.158], [4.669, 12.641, 11.898], [4.887, 9.055, 5.235], [9.043, 1.231, 4.812], [7.783, 4.831, 6.815], [10.51, 12.026, 7.092], [14.149, 8.398, 12.329], [6.44, 11.402, 8.633], [9.521, 1.5, 9.037], [6.16, 1.645, 7.214], [7.332, 4.058, 2.841], [2.364, 11.525, 9.34], [11.835, 8.554, 8.076]]}}, "structure_as_vasp_had_left_it": {"cubic_cell_side_angstrom": 14.313, "positions_angstrom": {"Ge": [[10.933, 13.842, 12.502], [11.056, 1.029, 3.511], [10.716, 1.973, 1.229], [4.451, 1.768, 3.765], [4.041, 2.001, 11.748], [11.544, 12.924, 9.086], [11.957, 10.237, 6.264], [10.883, 2.982, 10.384], [4.265, 4.491, 11.799], [2.832, 8.142, 4.38], [0.746, 4.112, 13.495], [4.581, 2.9, 5.962], [8.172, 8.634, 12.662], [11.339, 9.408, 3.938]], "Sb": [[4.5, 13.182, 9.315], [9.461, 7.522, 4.653], [12.485, 11.555, 12.714], [9.534, 4.98, 11.495], [6.879, 3.27, 9.169], [6.233, 6.379, 3.462], [12.663, 1.458, 11.798], [4.908, 3.317, 1.609], [9.815, 6.729, 7.424], [0.309, 13.886, 0.931], [1.339, 10.16, 3.317], [10.635, 5.039, 3.853], [5.379, 5.476, 6.039], [6.1, 9.496, 1.95], [0.504, 13.25, 12.417], [12.03, 5.056, 13.019], [0.3, 2.83, 9.918], [12.87, 6.635, 10.665], [8.046, 11.279, 12.986], [13.857, 13.522, 6.166], [2.509, 11.121, 11.886], [1.179, 5.622, 9.983], [3.421, 6.217, 2.55], [9.544, 4.464, 1.035], [4.08, 11.51, 5.817], [3.572, 12.294, 3.107], [8.409, 8.02, 0.96], [1.722, 8.186, 8.596], [4.362, 4.87, 9.165], [6.808, 12.53, 6.226], [6.117, 0.881, 0.543], [9.99, 9.924, 9.519], [13.19, 2.086, 0.27], [4.592, 7.823, 8.674], [9.967, 10.447, 0.767], [3.426, 0.475, 13.838], [1.999, 2.929, 6.857], [13.604, 4.243, 3.465], [2.095, 0.486, 3.74], [13.42, 6.276, 5.547], [11.563, 12.719, 3.694], [8.855, 12.325, 2.703], [5.991, 13.975, 3.177], [6.006, 5.533, 13.525], [12.892, 7.489, 0.078], [10.158, 3.234, 6.099], [1.925, 6.471, 6.293], [2.253, 0.044, 6.589], [3.977, 8.113, 0.473], [9.253, 13.55, 10.418], [6.808, 6.946, 11.119], [7.884, 3.368, 13.209]], "Se": [[4.833, 8.63, 11.128], [12.248, 4.276, 8.882], [6.178, 1.265, 10.944], [8.094, 8.459, 8.309], [1.8, 3.491, 4.293], [8.117, 10.759, 4.734], [6.039, 11.526, 0.286], [0.405, 5.857, 1.078], [2.527, 1.344, 10.016], [2.357, 5.905, 12.333], [12.833, 12.068, 1.497], [10.436, 8.597, 11.786], [14.253, 10.958, 6.588], [13.213, 0.214, 8.522], [1.815, 9.591, 0.84], [2.299, 2.658, 0.721], [12.734, 11.095, 10.124], [12.586, 2.176, 5.069], [13.472, 8.124, 3.661], [9.603, 0.081, 0.159], [4.667, 12.633, 11.915], [4.884, 9.07, 5.229], [9.043, 1.22, 4.818], [7.798, 4.816, 6.828], [10.502, 12.021, 7.082], [14.15, 8.4, 12.331], [6.446, 11.41, 8.635], [9.503, 1.499, 9.034], [6.169, 1.635, 7.225], [7.344, 4.077, 2.842], [2.367, 11.539, 9.332], [11.843, 8.553, 8.068]]}}, "electronic_dielectric_constant": null, "notes_on_the_results": {"why_null": "Values of youngs_modulus_gpa, bulk_modulus_gpa and shear_modulus_gpa that aren't known to be sound are left out."}, "run_times": ["melt and quench on a learned NEP in LAMMPS, and an anneal on PET-MAD-S 1.6, 6 runs (98 to 102 atoms): 718 to 823 s each on 4 vCPUs (Intel Xeon).", "r²SCAN+rVV10 relaxation in our DFT code, 6 runs (98 to 102 atoms): 81 to 108 s each on 8 vCPUs (AMD EPYC).", "r²SCAN optical spectrum and HSE06 levels in our DFT code, 6 runs (98 to 102 atoms): 129 to 211 s each on 16 vCPUs (AMD EPYC)."]}